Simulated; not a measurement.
{"formula": "Ca2MnTaO6", "space_group": "P2_1/m", "property": "magnetic ordering temperature, exchange couplings and magnons", "method": {"name": "r²SCAN+U (U = 1.7 eV on Mn) fit to collinear orders' energies, with a classical Monte Carlo", "program": "The DFT code and UppASD 6.0.2", "known_error": "On oxides and fluorides with a U it was mostly too low, and came within a quarter of the measured ordering temperature for 7 of 9 in our first test but only 1 of 11 in a second, where it gave 0.1 to 2 times the measured one, and it was far too high for a ferromagnetic iodide."}, "notes": ["The couplings are from the energies of collinear orders, with the relaxed crystal held. 17 runs were made, in cells of up to 40 atoms. The k-meshes have 24 to 36 points.", "The magnons are from linear spin-wave theory without anisotropy.", "The Curie–Weiss temperature is much rougher than an ordering temperature, and can have the wrong sign where couplings compete.", "A coupling's neighbours are the number of such pairs that an atom of its first site has, on average.", "With the same couplings, quantum spins S would have mean-field and Curie–Weiss temperatures (S + 1)/S times as large as these classical ones.", "With a U the couplings and magnons may still be too strong. Classical spins order too low, which can hide that in the temperature.", "The values leave out spin–orbit coupling.", "The remaining notes are on the crystal's structure and ground state.", "A real form can lie above another if it is made at high pressure or temperature. DFT can also misrank two forms, as r²SCAN puts rutile above anatase, and hcp Co above bcc.", "In our tests on oxides, the gap in r²SCAN with a U missed measured ones by 0.5 eV on average, and was about as often too wide as too narrow.", "r²SCAN+U can choose the wrong magnetic order, or give one to a crystal that really has none."], "caution": "The crystal's structure or ground state is in some doubt; see the notes after the results.", "values": {"neel_temperature_K": 35, "mean_field_temperature_K": 70, "curie_weiss_temperature_K": 50, "model_keeps_the_order": true, "magnon_bandwidth_meV": 16, "fastest_magnon_speed_km_per_s": 2.1, "slowest_magnon_speed_km_per_s": 0.5, "mean_spins_with_what_they_induce_μB": {"Mn": 4.0}, "chief_couplings": [{"pair": "Mn–Mn", "distance_Å": 3.81, "neighbours": 2, "spins": "parallel", "J_meV": 7.17}, {"pair": "Mn–Mn", "distance_Å": 5.68, "neighbours": 2, "spins": "opposed", "J_meV": -0.67}, {"pair": "Mn–Mn", "distance_Å": 7.59, "neighbours": 2, "spins": "opposed", "J_meV": -0.67}, {"pair": "Mn–Mn", "distance_Å": 7.62, "neighbours": 2, "spins": "parallel", "J_meV": 0.61}]}, "structure": {"cell": {"a": 5.46, "b": 7.622, "c": 5.68, "beta": 94.12}, "sites": [["Ca", "2e", 0.0058, 0.25, 0.4323], ["Ca", "2e", 0.4819, 0.25, 0.9526], ["Mn", "2a", 0, 0, 0], ["Ta", "2d", 0.5, 0, 0.5], ["O", "2e", 0.5977, 0.25, 0.5288], ["O", "2e", 0.9079, 0.25, 0.0242], ["O", "4f", 0.2193, 0.0476, 0.6855], ["O", "4f", 0.296, 0.0481, 0.2025]], "relaxed_in": "r²SCAN+U (U = 1.7 eV on Mn)", "starting_structure": "a calculated one from the Materials Project"}, "ground_state": {"method": "r²SCAN+U", "program": "dft", "energy_above_hull_meV_per_atom": 13, "magnetic_order": "antiferromagnetic"}, "notes_on_the_results": {"notes": ["They are fitted to E = −Σ J e·e over pairs of unit vectors, so a positive J favours parallel spins. There are 7 couplings, out to 7.6 Å, which take in those of longer bonds. Of the couplings, 3 are too small to tell from none, and taken as none. The fit misses the energies by 0.16 meV per spin, where those energies span 17 meV per spin.", "All of one atom's couplings add up to: Mn +18.2 meV. In such a sum each counts as positive where it favours this order. In the model, parallel spins lie 2.7 meV per spin above this order, with the structure held.", "In the model this order is stable against every small turn, so no spiral, canting or other order lies lower.", "The remaining notes are on the crystal's structure and ground state.", "The crystal lies 13 meV per atom above another structure of this formula, one built by analogy with a form of Ca₂CrTaO₆, in space group P-1."]}, "run_times": {"this_property": ["r²SCAN+U single point, 16 runs (spin-polarised): from 11 s to 55 s (both of those: 40 atoms, 24 k-points) on 16 vCPUs, summing to 7.1 min.", "r²SCAN+U single point (20 atoms, 36 k-points, spin-polarised): 37 s on 4 vCPUs (Intel Xeon).", "UppASD, classical Heisenberg Monte Carlo temperature scan with the model's ground state and spin waves (4 spins and 16 couplings per cell, supercells of some thousands of spins): 22 s on 16 vCPUs (AMD EPYC).", "Together these used 2.0 vCPU-hours."]}}